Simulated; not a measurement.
{"formula": "Cs2CeS3", "space_group": "Cmcm", "property": "band gap", "method": {"name": "HSE06, without phonons or spin–orbit coupling, but for the values that name the coupling", "program": "dft", "known_error": "In our three tests on gaps that end in an empty f level, HSE06 without spin–orbit coupling lay 0 to 1.1 eV above the measured optical gap."}, "notes": ["The change that spin–orbit coupling makes to the gap is from HSE06 made self-consistent with it.", "Coordinates of k are in the reciprocal axes of the conventional cell.", "The remaining notes are on the crystal's structure and ground state.", "r²SCAN leaves the 4f electron of trivalent Ce at the Fermi level, which can make an insulator a metal. A partly filled 4f shell has several states in r²SCAN, and a calculation can end in one that is up to 0.1 eV per atom above the lowest."], "caution": "The crystal's structure or ground state is in some doubt; see the notes after the results.", "structure": {"cell": {"a": 12.908, "b": 9.283, "c": 7.364}, "sites": [["Cs", "8g", 0.1588, 0.1608, 0.25], ["Ce", "4c", 0, 0.5895, 0.25], ["S", "4c", 0, 0.8598, 0.25], ["S", "8e", 0.3619, 0, 0]], "relaxed_in": "r²SCAN+rVV10", "starting_structure": "a calculated one from the Alexandria database"}, "values": {"band_gap_eV": 2.29, "gap_type": "direct", "valence_top_at": "zone-boundary point k = (1, 0, 0)", "conduction_bottom_at": "zone-boundary point k = (1, 0, 0)", "least_direct_gap_eV": 2.29, "band_gap_with_spin_orbit_eV": 2.15, "least_direct_gap_with_spin_orbit_eV": 2.15}, "ground_state": {"method": "r²SCAN+rVV10", "program": "dft", "energy_above_hull_meV_per_atom": 65, "band_gap_eV": 1.39, "magnetic_order": "none"}, "notes_on_the_results": {"notes": ["The remaining notes are on the crystal's structure and ground state.", "Its Ce comes out tetravalent, with no moment, which is doubtful in a compound without N, O, F or Cl: in our tests Ce was trivalent in all 30 such compounds that had a gap and a measured structure, though most of their formulas ask for that. So the real crystal, if it exists, may have moments on Ce, and then a narrower gap or none, whatever the method's usual error."]}, "run_times": {"this_property": ["HSE06 single point with band energies, 2 runs (12 atoms): 4.2 min (3×3×3 k-mesh, bands at 6 k-points) and 5.0 min (36 k-points, bands at 5 k-points) on 16 vCPUs.", "r²SCAN+SOC single point with band energies (12 atoms, 16 k-points, with a search for the band edges over many further k-points): 31 s on 16 vCPUs (Intel Xeon).", "HSE06+SOC single point with band energies (12 atoms, 3×3×3 k-mesh, bands at 2 k-points): 12 min on 32 vCPUs (Intel Xeon).", "r²SCAN single point, 2 runs (12 atoms): 23 s (3×3×3 k-mesh) and 40 s (105 k-points) on 4 vCPUs.", "r²SCAN single point with band energies (12 atoms, 3×3×3 k-mesh, bands at 58 k-points): 30 s on 4 vCPUs (Intel Xeon 6975P-C).", "r²SCAN single point with band energies (12 atoms, 3×3×3 k-mesh, bands at 30 k-points): 3 s on one H100 GPU.", "Together these used 9.1 vCPU-hours and 3 s of an H100."]}}